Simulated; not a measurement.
{"formula": "Ba2LaSbO6", "space_group": "Fm-3m", "property": "electronic permittivity and Born charges", "method": {"name": "HSE06 perturbation theory, with the ions held, on the structure from r²SCAN", "program": "dft", "known_error": "In our tests of HSE06 on 19 crystals without moments, the electronic permittivity was typically 2% from the measured one, and at worst 35% too low."}, "notes": ["The indices and the reflectance, at normal incidence, hold well below the gap and above the vibrations, and the polarisability is by Clausius and Mossotti's relation.", "Tensors have x along a and y in the plane of a and b, and a Born tensor is that of the atom at its site's listed position, with a row for each direction of the field.", "The values leave out spin–orbit coupling.", "The remaining notes are on the crystal's structure and ground state.", "The gap in r²SCAN is typically 20 to 30% too narrow, by our tests."], "caution": "Some of these results are doubtful; see the notes after them.", "values": {"electronic_permittivity": 3.82, "refractive_index": 1.96, "principal_refractive_indices": [1.956, 1.956, 1.956], "birefringence": 0.0, "reflectance_below_the_gap": 0.105, "electronic_polarisability_Å3_per_formula_unit": 18.8, "electronic_permittivity_tensor": [[3.82, 0, 0], [0, 3.82, 0], [0, 0, 3.82]], "born_charges_e": [{"site": "Ba", "mean": 2.72}, {"site": "La", "mean": 4.35}, {"site": "Sb", "mean": 5.04}, {"site": "O", "mean": -2.47, "tensor": [[-3.53, 0, 0], [0, -1.94, 0], [0, 0, -1.94]]}]}, "structure": {"cell": {"a": 8.667}, "sites": [["Ba", "8c", 0.25, 0.25, 0.25], ["La", "4a", 0, 0, 0], ["Sb", "4b", 0.5, 0.5, 0.5], ["O", "24e", 0.2705, 0, 0]], "relaxed_in": "r²SCAN", "starting_structure": "a calculated one from the Open Quantum Materials Database"}, "ground_state": {"method": "r²SCAN", "program": "dft", "energy_above_hull_meV_per_atom": 9, "magnetic_order": "none"}, "notes_on_the_results": {"notes": ["The structure's stability wasn't tested in HSE06. In r²SCAN a vibration at Γ is imaginary, at 110i cm⁻¹.", "The remaining notes are on the crystal's structure and ground state.", "The crystal lies 9 meV per atom above another structure of this formula, one from the Materials Project in space group R-3."]}, "run_times": {"this_property": ["HSE06 single point (10 atoms, 16 k-points): 4 s on 16 vCPUs (Intel Xeon).", "HSE06 DFPT permittivity and Born charges with their ground state (10 atoms, 16 k-points, further k-points of its own for the field's response): 29 s on 16 vCPUs (Intel Xeon).", "Together these used 8.8 vCPU-minutes."]}}